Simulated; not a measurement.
{"formula": "WO3", "space_group": "Im-3", "property": "infrared spectrum", "method": {"name": "r²SCAN, from the harmonic vibrations at Γ and the Born charges", "program": "dft", "known_error": "In our tests of r²SCAN on 200 measured infrared and Raman lines of 41 crystals, half of the frequencies were within 1.6% and nine in ten within 7%, soft ones worst, but no intensity was compared with a measurement."}, "notes": ["By symmetry, the optical modes are 2Ag + 2Eg + 4Tg, seen in Raman spectra alone; 7Tu, seen in infrared spectra alone; and 2Au + 2Eu, seen in neither.", "Only a few kinds of bond are examined in naming a mode's motion, so it may also stretch others.", "The lines are at their harmonic, transverse frequencies, and a negative one is imaginary. Stability away from Γ wasn't calculated. Intensities are areas, averaged over directions and for a mole of the formula as it's written. A relative one has the largest as 100, and is null where symmetry forbids the line. Only the main shares of the kinetic energy are given.", "The values leave out spin–orbit coupling.", "The remaining notes are on the crystal's structure and ground state.", "The gap in r²SCAN is typically 20 to 30% too narrow, by our tests.", "With spin–orbit coupling a gap in r²SCAN is usually too narrow, so it needn't be nearer the real one than the gap without."], "caution": "Some of these results are doubtful; see the notes after them.", "values": {"infrared_active_lines": 7, "strongest_line_cm-1": null, "as_calculated_for_the_unstable_structure": {"strongest_line_cm-1": null, "its_intensity_km_per_mol": null, "total_intensity_km_per_mol": 18666, "highest_polar_longitudinal_frequency_cm-1": 913, "lines": [{"frequency_cm-1": -285, "symmetry": "Tu", "relative_intensity": 100, "raman_active": false, "kinetic_energy": "O 76%, W 24%", "motion": "stretches W–O"}, {"frequency_cm-1": -132, "symmetry": "Au", "relative_intensity": null, "raman_active": false, "kinetic_energy": "W 99%"}, {"frequency_cm-1": -131, "symmetry": "Eu", "relative_intensity": null, "raman_active": false, "kinetic_energy": "W 99%"}, {"frequency_cm-1": 103, "symmetry": "Eg", "relative_intensity": null, "raman_active": true, "kinetic_energy": "O 100%"}, {"frequency_cm-1": 196, "symmetry": "Tu", "relative_intensity": 0, "raman_active": false, "kinetic_energy": "O 59%, W 41%"}, {"frequency_cm-1": 203, "symmetry": "Ag", "relative_intensity": null, "raman_active": true, "kinetic_energy": "O 100%"}, {"frequency_cm-1": 239, "symmetry": "Tu", "relative_intensity": 2, "raman_active": false, "kinetic_energy": "W 55%, O 45%"}, {"frequency_cm-1": 280, "symmetry": "Tu", "relative_intensity": 0, "raman_active": false, "kinetic_energy": "O 83%, W 17%"}, {"frequency_cm-1": 330, "symmetry": "Tg", "relative_intensity": null, "raman_active": true, "kinetic_energy": "O 100%"}, {"frequency_cm-1": 360, "symmetry": "Tg", "relative_intensity": null, "raman_active": true, "kinetic_energy": "O 100%"}, {"frequency_cm-1": 387, "symmetry": "Tu", "relative_intensity": 2, "raman_active": false, "kinetic_energy": "O 57%, W 43%"}, {"frequency_cm-1": 393, "symmetry": "Tu", "relative_intensity": 0, "raman_active": false, "kinetic_energy": "O 59%, W 41%"}, {"frequency_cm-1": 453, "symmetry": "Ag", "relative_intensity": null, "raman_active": true, "kinetic_energy": "O 100%"}, {"frequency_cm-1": 462, "symmetry": "Au", "relative_intensity": null, "raman_active": false, "kinetic_energy": "O 99%", "motion": "stretches W–O"}, {"frequency_cm-1": 464, "symmetry": "Eg", "relative_intensity": null, "raman_active": true, "kinetic_energy": "O 100%"}, {"frequency_cm-1": 471, "symmetry": "Eu", "relative_intensity": null, "raman_active": false, "kinetic_energy": "O 99%", "motion": "stretches W–O"}, {"frequency_cm-1": 568, "symmetry": "Tu", "relative_intensity": 38, "raman_active": false, "kinetic_energy": "O 100%", "motion": "stretches W–O"}, {"frequency_cm-1": 605, "symmetry": "Tg", "relative_intensity": null, "raman_active": true, "kinetic_energy": "O 100%", "motion": "stretches W–O"}, {"frequency_cm-1": 1025, "symmetry": "Tg", "relative_intensity": null, "raman_active": true, "kinetic_energy": "O 100%", "motion": "stretches W–O"}]}}, "structure": {"cell": {"a": 7.476}, "sites": [["W", "8c", 0.25, 0.25, 0.25], ["O", "24g", 0, 0.2159, 0.2802]], "relaxed_in": "r²SCAN", "starting_structure": "a calculated one from the Materials Project"}, "ground_state": {"method": "r²SCAN", "program": "dft", "energy_above_hull_meV_per_atom": 41, "magnetic_order": "none"}, "notes_on_the_results": {"notes": ["The mode at 285i cm⁻¹ would give the strongest line if its frequency were real. No line or strength counts as a value, since the structure is unstable.", "The Born charges, as means over directions and each element's atoms, are 12.39 for W and −4.13 for O. A line's dipole needn't follow from the mean Born charges, since their principal values run from −9.11 to −1.63 for O.", "An imaginary frequency means that in r²SCAN the crystal would distort along that vibration. Moving the atoms along the vibration at 285i cm⁻¹ would lower the space group to Imm2 or R3, or further, depending on how its components are combined.", "The remaining notes are on the crystal's structure and ground state.", "The crystal lies 41 meV per atom above another structure of this formula, a measured one (COD 2106293) in space group P-1."]}, "run_times": {"this_property": ["r²SCAN DFPT Γ-point phonons, permittivity and Born charges with their ground state (16 atoms, 5×5×5 k-mesh, further k-points of its own for the field's response): 45 s on 16 vCPUs (AMD EPYC)."]}}